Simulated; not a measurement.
{"formula": "FePdPtAg", "space_group": "P4mm", "property": "Bader charges", "method": {"name": "r²SCAN, with Bader's analysis of the density", "program": "our DFT code", "known_error": "In our tests on over 100 crystals, our DFT code's and VASP's mean charges of an element differed by 0.01 e in the median, and by about 0.3 e at most, in perchlorates, where our DFT code's match a calculation with all the electrons."}, "notes": ["A Bader charge is not an oxidation state: in a salt it's usually smaller, and in an alloy it also counts how the atoms share the space.", "Our own script averages the atoms' charges, and gives any maximum of the density on a bond between two like atoms of a non-metal or metalloid to those atoms.", "Electrons between the atoms, as in an electride, count as an atom's unless the density has a maximum there.", "The values leave out spin–orbit coupling.", "The remaining notes are on the crystal's structure and ground state.", "r²SCAN puts the magnetic metals Cr, Fe and Co too low in energy beside many of their compounds, so one that has been made can seem unstable, most of all where that element is among its competing phases.", "r²SCAN can give a metal moments that are too large, or that the real one lacks, and can choose the wrong order."], "structure": {"cell": {"a": 2.878, "c": 7.298}, "sites": [["Fe", "1a", 0, 0, 0], ["Pd", "1b", 0.5, 0.5, 0.2241], ["Pt", "1b", 0.5, 0.5, 0.7802], ["Ag", "1a", 0, 0, 0.4987]], "relaxed_in": "r²SCAN", "starting_structure": "a calculated one from the Alexandria database"}, "values": {"mean_charges_e": {"Fe": 0.86, "Pd": -0.4, "Pt": -0.6, "Ag": 0.13}, "mean_basin_volumes_Å3": {"Fe": 9.8, "Pd": 16.7, "Pt": 18.2, "Ag": 15.7}}, "ground_state": {"method": "r²SCAN", "program": "our DFT code", "energy_above_hull_meV_per_atom": 33, "magnetic_order": "ferromagnetic"}, "run_times": {"this_property": ["Our DFT code, r²SCAN single point with Bader charges (4 atoms, 4,096 k-points, spin-polarised): 2.8 min on 4 vCPUs (AMD EPYC)."]}}